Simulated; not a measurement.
{"formula": "Y6InS4", "space_group": "Cmcm", "property": "plasma frequency and Fermi velocity", "method": {"name": "r²SCAN", "program": "The DFT code and BoltzTraP2 26.3.1", "known_error": "In our tests on 28 metals, its plasma frequencies missed the measured ones by 13% in the median and were mostly too high, most of all in the magnets Fe and FeSn, at 1.7 and 2.6 times the measured."}, "notes": ["BoltzTraP2 interpolated the bands from 603 irreducible k-points. The sums over the Fermi surface are at 300 K, without spin–orbit coupling. The plasma frequency is Drude's, unscreened. All electrons are taken to have one mean free path λ, which isn't calculated. Correlations that make electrons heavier are left out."], "values": {"plasma_frequency_eV": 2.33, "rms_fermi_velocity_1e5_m_per_s": 3.39, "resistivity_times_mean_free_path_1e-16_ohm_m2": 33.8, "lowest_plasma_frequency_eV": 1.57, "highest_plasma_frequency_eV": 2.68, "resistivity_times_mean_free_path_along_best_axis_1e-16_ohm_m2": 26.6, "resistivity_times_mean_free_path_along_worst_axis_1e-16_ohm_m2": 63.4}, "structure": {"cell": {"a": 3.944, "b": 13.104, "c": 20.087}, "sites": [["Y", "4a", 0, 0, 0], ["Y", "4c", 0, 0.153, 0.25], ["Y", "8f", 0, 0.2708, 0.5846], ["Y", "8f", 0, 0.4597, 0.1588], ["In", "4c", 0, 0.835, 0.25], ["S", "8f", 0, 0.0935, 0.121], ["S", "8f", 0, 0.3623, 0.0391]], "relaxed_in": "r²SCAN", "starting_structure": "a calculated one from the Alexandria database"}, "ground_state": {"method": "r²SCAN", "program": "dft", "energy_above_hull_meV_per_atom": 0, "magnetic_order": "none"}, "notes_on_the_results": {"notes": ["The plasma frequency is 2.68 eV along a, 2.58 along b and 1.57 along c, with a root mean square of 2.33. On their own k-mesh, these sums have 0.43 states per eV and atom at the Fermi level.", "The resistivity times λ is 26.6 × 10⁻¹⁶ Ω m² along a, 28.3 along b and 63.4 along c, with a harmonic mean of 33.8."]}, "run_times": {"this_property": ["r²SCAN single point with band energies, 7 runs (22 atoms, 80 k-points): from 20 s (bands at 44 k-points) to 73 s (bands at 603 k-points) on 16 vCPUs (AMD EPYC), summing to 5.3 min.", "BoltzTraP2, band interpolation and Boltzmann transport, 4 runs (22 atoms, 10 bands): from 2 s (44 irreducible k-points) to 4 s (603 irreducible k-points) on 4 vCPUs (Intel Xeon), summing to 12 s.", "Together these used 85 vCPU-minutes."]}}